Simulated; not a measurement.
{"formula": "Ba2MgSi2O7", "space_group": "P-42_1m", "property": "surface energy and band edges", "of": {"face": "(1 0 1)", "termination": "O (out of SiO3), with Ba at 0.30 Å, SiO2 (out of SiO3) at 1.27 Å and MgO at 1.81 Å beneath it as cut"}, "method": {"name": "r²SCAN on a slab", "program": "dft"}, "notes": ["The cut isn't flat, but goes round some atoms.", "The cut breaks 17.3 Ba–O (2.66 to 2.93 Å) and 2.5 Mg–O (1.97 Å) bonds per nm², for the two new faces together.", "The slab is bare and stoichiometric. A learned potential (PET-OMat) chose its cut and starting positions, from which r²SCAN relaxed it, with its middle held.", "The remaining notes are on the crystal's structure and ground state.", "The gap in r²SCAN is typically 20 to 30% too narrow, by our tests."], "caution": "Some of these results are doubtful; see the notes after them.", "structure": {"cell": {"a": 8.214, "c": 5.424}, "sites": [["Ba", "4e", 0.1648, 0.6648, 0.4899], ["Mg", "2a", 0, 0, 0], ["Si", "4e", 0.3629, 0.8629, 0.0448], ["O", "2c", 0, 0.5, 0.8616], ["O", "4e", 0.3593, 0.8593, 0.7487], ["O", "8f", 0.0778, 0.1944, 0.8226]], "relaxed_in": "r²SCAN", "starting_structure": "a calculated one from the Materials Project", "slab": {"atoms": 120, "thickness_A": 22.6, "surface_cell": {"a": 8.21, "b": 9.84, "gamma": 90.0}}}, "values": {"surface_energy_J_per_m2": null, "ionisation_energy_eV": null, "electron_affinity_eV": null}, "ground_state": {"method": "r²SCAN", "program": "dft", "energy_above_hull_meV_per_atom": 0, "magnetic_order": "none"}, "notes_on_the_results": {"notes": ["More than 3.5 Å below the face, neighbouring atoms move 0.5 Å against each other as the slab relaxes, so it may no longer be a piece of this crystal. So its figures are unreliable, and none is given as a value."], "on_the_method": {"known_error": "None applies, since it gives no value."}}, "run_times": {"this_property": ["The learned potential PET-OMat, first guess at the structure, which DFT may not use (24 atoms): 14 s on 4 vCPUs (AMD EPYC).", "The learned potential PET-OMat, screening and relaxations of candidate slabs, 3 runs (at most 128 atoms): from 2.6 min (1 face) to 13 min (12 faces) on 16 vCPUs, summing to 19 min.", "r²SCAN relaxation in a fixed cell, 7 runs (cell with vacuum): from 19 s (72 atoms, 4 k-points, 3 steps) to 1.8 min (96 atoms, 4 k-points, 13 steps) on 16 vCPUs (AMD EPYC), summing to 6.4 min.", "r²SCAN single point, 7 runs (cell with vacuum): from 14 s (48 atoms, 6 k-points) to 77 s (120 atoms, 9 k-points) on 16 vCPUs (AMD EPYC), summing to 4.5 min.", "r²SCAN single point, 6 runs: from 17 s (24 atoms, 45 k-points) to 44 s (48 atoms, 4 k-points, cell with vacuum) on 4 vCPUs (AMD EPYC), summing to 2.8 min.", "r²SCAN single point with band energies, 3 runs (cell with vacuum): from 42 s (72 atoms, 9 k-points, bands at 10 k-points) to 3.3 min (120 atoms, 9 k-points, bands at 14 k-points) on 16 vCPUs (AMD EPYC), summing to 6.2 min.", "r²SCAN single point with band energies, 2 runs (24 atoms, bands at 1 k-point): 10 s (16 k-points) and 17 s (36 k-points) on 4 vCPUs (AMD EPYC).", "HSE06 single point with band energies (24 atoms, 16 k-points, bands at 1 k-point): 37 s on 16 vCPUs (AMD EPYC).", "HSE06 single point, 2 runs (48 atoms, cell with vacuum): 9.2 min (4 k-points) and 9.8 min (6 k-points) on 16 vCPUs (AMD EPYC).", "Together these used 15 vCPU-hours.", "These runs were for 4 cuts of its faces together."]}}